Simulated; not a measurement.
{"title": "SiHCl(g) + H* → SiH₂Cl*, at a surface Si atom at a step's edge on H-covered Si(001)-2×1 with unrebonded SB steps", "sort": "insertion in a surface bond", "process": "epitaxy on Si from the vapour, or its doping, pretreatment or contamination", "equation": "SiHCl(g) + H* → SiH₂Cl*", "surface": "H-covered Si(001)-2×1 with unrebonded SB steps: a strip of the top layer, three dimers long, that repeats every eight surface spacings. The steps cross its dimer rows, and each atom of their edges keeps a dangling bond. Each dangling bond bears H. The site is a surface Si atom at a step's edge. In the equation, * marks a group on the surface.", "molecules": ["chlorosilylene"], "series": [{"series": "insertion in a surface bond, as the face changes (reaction: SiHCl(g) + H* → SiH₂Cl*; crystal: Si; cover of the other sites: H)", "what_changes": "the face", "here": "(001)-2×1 with unrebonded SB steps, at a surface Si atom at a step's edge"}, {"series": "insertion in a surface bond, as the reaction changes (crystal: Si; face: (001)-2×1 with unrebonded SB steps; cover of the other sites: H; at a surface Si atom at a step's edge)", "what_changes": "the reaction", "here": "SiHCl(g) + H* → SiH₂Cl*"}], "method": {"slab": "The slab has 7 atomic layers, and was built at the bulk's r²SCAN+rVV10 lattice constants. Its lowest two layers are held, as is the underside's ending of H. The top's reconstruction and cover were chosen, and weren't tested against others. For this record DFT relaxed all but the 128 held atoms of the slab's 304 (Si₂₀₄H₁₀₀), in a periodic cell of 15.37 by 30.75 Å at 90° (4.73 nm²) that is 25 Å high.", "dft": "Plane-wave PAW DFT in our DFT code, with a cutoff of 510 eV (around which the plane waves fade out), the single k-point (0.25, 0.25), Gaussian smearing of 0.02 eV and a dipole correction. Each gas is one molecule in a box, at the same cutoff. Structures were converged on r²SCAN+rVV10's own forces, to 0.03 eV/Å unless a doubt says otherwise, by our optimiser, in which a learned potential only chooses the next point. Each energy is then a single point with a search for lower electronic states, magnetic ones included. The values in HSE06-D3(BJ), rev-vdW-DF2, RPBE and ωB97M-V are such single points on r²SCAN+rVV10's structures, and not those methods' own minima or saddles. RPBE has no dispersion term, so can put a state that dispersion binds, as it does a large adsorbed molecule, far too high.", "search": "Paths were searched with the potential PET-MAD (PET-MAD-S 1.6, learned from r²SCAN without spin), with D3(BJ) added. From 1 choice of reacting atoms it relaxed 110 poses with the bonds half made, tried to climb from 18 of them to saddles, and drove the bonds from 10 other starts, and found 21 paths, repeats included. 6 of the lowest paths were then tried in DFT. The record gives one that runs downhill from the gas if there is one, and otherwise the lowest, preferring those without side reactions. Each saddle has a negative curvature in DFT, and was followed down on both sides. A lower path, or another reaction altogether, may exist. Any barrier between the gas and the path's start wasn't searched for in DFT.", "clusters": "A value “on a cluster” is the slab's in ωB97M-V, plus the named method's less ωB97M-V's on H11ClSi5, which is cut from each structure around the reacting atoms, with H on its 8 cut bonds. A gas is its own cluster. Those runs are our DFT code's, all-electron and scalar-relativistic, with the functionals in x2c-TZVPPall with added diffuse functions, and with no counterpoise correction. CCSD(T) is on restricted Hartree–Fock orbitals, with a frozen core and frozen natural orbitals, in x2c-TZVPPall, and MP2 adds the step to x2c-QZVPPall with diffuse functions, without extrapolating. Whatever the cluster leaves out, such as most of a molecule's binding by dispersion, stays the hybrid's. As a test of the cut, the change from r²SCAN+rVV10 to ωB97M-V in the barrier differs by 0.01 eV between cluster and slab, or 8% of that value.", "zero_point_terms": "They are harmonic, from the vibrations of 9 atoms at and around the reacting bonds, with all the others held. Each is for r²SCAN+rVV10's own states, and needn't suit a method whose value is between others.", "warnings": "The optimiser's points go through the program's interface for dynamics, which can warn of a trajectory's energy whenever the search jumps to an unrelated structure. A real change of electronic state at a given structure shows against its single point, and is then listed as a doubt."}, "known_errors": ["This sort of step hasn't been checked against measurements. Where 17 of our saddles' energies from the gas were set against experiments, mostly for small molecules on silicon and metals, r²SCAN+rVV10 was off by 0.38 eV on average (70% of their mean size), and too low in 16. On the same structures the error was 0.30 eV (55%) in rev-vdW-DF2, 0.28 eV (51%) in RPBE.", "In 94 random steps of this kind, a second search with two to four times the tries found a path more than 0.1 eV lower, or one with no barrier, in 6, where barriers averaged 1.0 eV. Six slower ones hadn't ended, and neither search can find a mechanism that wasn't among its routes.", "On our structures, mostly of non-metals, VASP's single points repeated 133 of r²SCAN+rVV10's barriers to 0.008 eV on average (1% of their mean size), and 159 reaction energies to 0.012 eV (1%). A finer k-mesh moved such values by under 0.01 eV on average (under 1%), and by 0.17 eV at most.", "Energies are electronic ones, extrapolated to no smearing, with no zero-point, thermal or entropy terms and no spin–orbit coupling. They hold for this slab and coverage, and the slab's size wasn't varied for this case."], "reacting_bonds": {"site_and_mechanism": "the Si atom enters the Si–H bond", "bonds_to_form": ["Si305–Si27", "Si305–H303"], "bonds_to_break": ["Si27–H303"]}, "outcome": "One saddle was found on the path.", "values": [{"quantity": "barrier", "definition": "The energy of the saddle less that of the adsorbed complex. The path itself starts 0.07 eV above the latter, and no barrier between those two was calculated.", "eV": {"r²SCAN+rVV10": 0.15, "CCSD(T) on a cluster": 0.23, "HSE06-D3(BJ)": 0.18, "rev-vdW-DF2": 0.24, "RPBE": 0.24, "ωB97M-V": 0.28}, "agreement": "The slab's 4 methods with dispersion span 0.13 eV, or 87% of r²SCAN+rVV10's value.", "zero_point_term_to_add_eV": {"r²SCAN+rVV10": -0.02}}, {"quantity": "saddle's energy from the gas", "definition": "The energy of the saddle less that of the reactants apart. It's negative where the saddle lies below the gas's level.", "eV": {"r²SCAN+rVV10": -0.67, "CCSD(T) on a cluster": -0.37, "HSE06-D3(BJ)": -0.78, "rev-vdW-DF2": -0.5, "RPBE": 0.11, "ωB97M-V": -0.35}, "agreement": "The slab's 4 methods with dispersion agree on the sign, and span 0.43 eV, or 64% of r²SCAN+rVV10's value. RPBE, without dispersion, has the opposite sign to r²SCAN+rVV10.", "zero_point_term_to_add_eV": {"r²SCAN+rVV10": 0.04}}, {"quantity": "reverse barrier", "definition": "The energy of the saddle less that of the path's end.", "eV": {"r²SCAN+rVV10": 1.74, "CCSD(T) on a cluster": 1.89, "HSE06-D3(BJ)": 1.74, "rev-vdW-DF2": 1.62, "RPBE": 1.64, "ωB97M-V": 1.81}, "agreement": "The slab's 4 methods with dispersion span 0.19 eV, or 11% of r²SCAN+rVV10's value.", "zero_point_term_to_add_eV": {"r²SCAN+rVV10": -0.08}}, {"quantity": "adsorption energy", "definition": "The energy of the adsorbed complex less that of the reactants apart. It's negative where the gas binds, before it reacts. Only places near the reacting sites were searched.", "eV": {"r²SCAN+rVV10": -0.82, "CCSD(T) on a cluster": -0.6, "HSE06-D3(BJ)": -0.96, "rev-vdW-DF2": -0.73, "RPBE": -0.14, "ωB97M-V": -0.63}, "agreement": "The slab's 4 methods with dispersion agree on the sign, and span 0.33 eV, or 40% of r²SCAN+rVV10's value. RPBE, without dispersion, has the same sign as r²SCAN+rVV10.", "zero_point_term_to_add_eV": {"r²SCAN+rVV10": 0.06}}, {"quantity": "reaction energy", "definition": "The energy of the path's end less that of the reactants apart. It's negative where the step releases energy. The product is the minimum in which this path ends, and may not be the lowest.", "eV": {"r²SCAN+rVV10": -2.41, "CCSD(T) on a cluster": -2.25, "HSE06-D3(BJ)": -2.52, "rev-vdW-DF2": -2.12, "RPBE": -1.54, "ωB97M-V": -2.17}, "agreement": "The slab's 4 methods with dispersion agree on the sign, and span 0.40 eV, or 17% of r²SCAN+rVV10's value. RPBE, without dispersion, has the same sign as r²SCAN+rVV10.", "zero_point_term_to_add_eV": {"r²SCAN+rVV10": 0.12}}], "rate_constants": {"about": "log₁₀ of rates in s⁻¹ over one saddle at one site, by harmonic transition-state theory. Each takes its method's energies, and r²SCAN+rVV10's quantum vibrations of the atoms that the zero-point terms cover, with those under 50 cm⁻¹ raised to that. The spread is that of the methods with dispersion. It isn't the whole error, since tunnelling, other paths, anharmonic motion and the other atoms' entropy are left out. None is given where a barrier is too low for the theory, or from a molecule that the method binds by under 3kT. They haven't been checked against measurements, and aren't rates of growth or etching.", "tables": [{"of": "From the gas over the saddle. It's for a free site and an ideal gas at 1 Torr, and holds while adsorbed molecules mostly desorb again. None is given where they would mostly fill the site.", "rates": [{"celsius": 400, "log10_per_second": {"r²SCAN+rVV10": null, "CCSD(T) on a cluster": 3.4, "HSE06-D3(BJ)": null, "rev-vdW-DF2": 4.3, "RPBE": -0.2, "ωB97M-V": 3.3}}, {"celsius": 600, "log10_per_second": {"r²SCAN+rVV10": null, "CCSD(T) on a cluster": 2.9, "HSE06-D3(BJ)": null, "rev-vdW-DF2": 3.7, "RPBE": 0.2, "ωB97M-V": 2.9}}, {"celsius": 800, "log10_per_second": {"r²SCAN+rVV10": 4.2, "CCSD(T) on a cluster": 2.7, "HSE06-D3(BJ)": null, "rev-vdW-DF2": 3.3, "RPBE": 0.5, "ωB97M-V": 2.7}}, {"celsius": 1000, "log10_per_second": {"r²SCAN+rVV10": 3.8, "CCSD(T) on a cluster": 2.6, "HSE06-D3(BJ)": 4.2, "rev-vdW-DF2": 3.1, "RPBE": 0.7, "ωB97M-V": 2.5}, "spread_in_decades": 1.7}]}, {"of": "From the adsorbed complex over the saddle. The molecule can desorb instead, so this doesn't rank gases by how readily they react.", "rates": [{"celsius": 400, "log10_per_second": {"r²SCAN+rVV10": 11.5, "CCSD(T) on a cluster": 10.9, "HSE06-D3(BJ)": 11.3, "rev-vdW-DF2": 10.9, "RPBE": null, "ωB97M-V": 10.5}, "spread_in_decades": 1.0}, {"celsius": 600, "log10_per_second": {"r²SCAN+rVV10": 11.8, "CCSD(T) on a cluster": 11.3, "HSE06-D3(BJ)": 11.6, "rev-vdW-DF2": 11.3, "RPBE": null, "ωB97M-V": 11.0}, "spread_in_decades": 0.8}, {"celsius": 800, "log10_per_second": {"r²SCAN+rVV10": 11.9, "CCSD(T) on a cluster": 11.5, "HSE06-D3(BJ)": 11.8, "rev-vdW-DF2": 11.5, "RPBE": null, "ωB97M-V": 11.3}, "spread_in_decades": 0.6}, {"celsius": 1000, "log10_per_second": {"r²SCAN+rVV10": 12.0, "CCSD(T) on a cluster": 11.7, "HSE06-D3(BJ)": 11.9, "rev-vdW-DF2": 11.7, "RPBE": null, "ωB97M-V": 11.5}, "spread_in_decades": 0.5}]}, {"of": "Backwards from the path's end over the saddle.", "rates": [{"celsius": 400, "log10_per_second": {"r²SCAN+rVV10": 0.5, "CCSD(T) on a cluster": -0.6, "HSE06-D3(BJ)": 0.5, "rev-vdW-DF2": 1.3, "RPBE": 1.2, "ωB97M-V": -0.1}, "spread_in_decades": 1.9}, {"celsius": 600, "log10_per_second": {"r²SCAN+rVV10": 3.4, "CCSD(T) on a cluster": 2.5, "HSE06-D3(BJ)": 3.4, "rev-vdW-DF2": 4.1, "RPBE": 3.9, "ωB97M-V": 3.0}, "spread_in_decades": 1.6}, {"celsius": 800, "log10_per_second": {"r²SCAN+rVV10": 5.2, "CCSD(T) on a cluster": 4.5, "HSE06-D3(BJ)": 5.2, "rev-vdW-DF2": 5.8, "RPBE": 5.7, "ωB97M-V": 4.9}, "spread_in_decades": 1.3}, {"celsius": 1000, "log10_per_second": {"r²SCAN+rVV10": 6.5, "CCSD(T) on a cluster": 5.9, "HSE06-D3(BJ)": 6.5, "rev-vdW-DF2": 6.9, "RPBE": 6.8, "ωB97M-V": 6.2}, "spread_in_decades": 1.0}]}]}, "states": {"about": "All of these are r²SCAN+rVV10's, unless a key names another method. An atom's number is its place in the cell, and a bonded neighbour is any atom within about 1.3 times the sum of the covalent radii, which at a saddle can be a mere contact. Energies count from the surface before the step, with any arriving gas far away. An imaginary wavenumber is from DFT's curvature along a direction that the optimiser's model gave, so its size is a lower limit. Stiff vibrations are the harmonic ones above 1300 cm⁻¹, of the atoms around the reacting bonds alone. Bader's charges are left out where their basins were doubtful, and on a slab with covalent bonds between like atoms, where their signs can mislead. Löwdin's are on another scale, and are too positive by the electrons that their orbitals miss, as their mean shows. A slab's gap and edges are those of the whole thin slab at its k-points, surface states and underside included, so they aren't the material's own. Those points omit Γ, so they can overstate even the slab's gap, and serve only to compare states. Where a molecule has no bound empty level, its LUMO is a state of its box. The dipole is the whole cell's, and is positive where its positive end is on top.", "in_order": [{"state": "the surface before the step", "is": "a minimum", "lengths_Å": {"Si27–H303": 1.5}, "stiff_vibrations_per_cm": [2137, 2161], "bonded_neighbours_Å": {"Si27": "H303 1.50, Si59 2.34, Si3 2.36, Si58 2.36", "H303": "Si27 1.50"}, "loewdin_charges_e": {"Si27": 0.14, "H303": -0.05, "mean of all atoms": 0.04}, "gap_eV": {"r²SCAN+rVV10": 1.98, "HSE06-D3(BJ)": 2.43}, "band_edges_from_the_vacuum_eV": {"r²SCAN+rVV10": {"highest_filled": -5.4, "lowest_empty": -3.42}, "HSE06-D3(BJ)": {"highest_filled": -5.65, "lowest_empty": -3.22}}, "dipole_e_Å": 0.44}, {"state": "the arriving gas", "is": "a molecule of SiHCl", "stiff_vibrations_per_cm": [2000], "bonded_neighbours_Å": {"Si305": "H307 1.53, Cl306 2.08"}, "loewdin_charges_e": {"Si305": 0.46, "mean of all atoms": 0.06}, "homo_lumo_gap_eV": {"r²SCAN+rVV10": 2.43, "HSE06-D3(BJ)": 3.25}}, {"state": "the adsorbed complex", "is": "a minimum off the path, the lowest that was found with the gas whole, which may lie at another site", "energy_eV": -0.82, "lengths_Å": {"Si305–H303": 1.69, "Si305–Si27": 2.84}, "stiff_vibrations_per_cm": [1312, 1427, 1953, 2191], "bonded_neighbours_Å": {"Si27": "H303 1.64, Si3 2.35, Si58 2.36, Si59 2.36, Si305 2.84", "H303": "Si27 1.64, Si305 1.69", "Si305": "H307 1.54, H303 1.69, Cl306 2.12, Si27 2.84"}, "loewdin_charges_e": {"Si27": 0.23, "H303": -0.07, "Si305": 0.35, "mean of all atoms": 0.04}, "gap_eV": {"r²SCAN+rVV10": 1.96, "HSE06-D3(BJ)": 2.42}, "dipole_e_Å": 0.19}, {"state": "the path's start", "is": "a minimum", "energy_eV": -0.74, "lengths_Å": {"Si305–Si27": 2.62, "Si305–H303": 1.8, "Si27–H303": 1.59}}, {"state": "the saddle", "is": "a saddle", "energy_eV": -0.67, "lengths_Å": {"Si305–Si27": 2.38, "Si305–H303": 1.67, "Si27–H303": 1.77}, "angles_deg": {"H303–Si27–Si305": 44, "Si27–H303–Si305": 88}, "imaginary_wavenumber_per_cm": 255, "stiff_vibrations_per_cm": [1479, 2169, 2169], "bonded_neighbours_Å": {"Si27": "H303 1.77, Si59 2.33, Si3 2.34, Si305 2.38, Si58 2.39", "H303": "Si305 1.67, Si27 1.77", "Si305": "H307 1.49, H303 1.67, Cl306 2.08, Si27 2.38"}, "loewdin_charges_e": {"Si27": 0.17, "H303": -0.03, "Si305": 0.39, "mean of all atoms": 0.04}, "gap_eV": {"r²SCAN+rVV10": 1.8, "HSE06-D3(BJ)": 2.24}, "dipole_e_Å": 0.26}, {"state": "the path's end", "is": "a minimum", "energy_eV": -2.41, "lengths_Å": {"Si305–Si27": 2.35, "Si305–H303": 1.48, "Si27–H303": 3.21}, "stiff_vibrations_per_cm": [2183, 2210, 2232], "bonded_neighbours_Å": {"Si27": "Si305 2.35, Si3 2.36, Si59 2.36, Si58 2.37", "H303": "Si305 1.48", "Si305": "H303 1.48, H307 1.48, Cl306 2.07, Si27 2.35"}, "loewdin_charges_e": {"Si27": -0.03, "H303": -0.09, "Si305": 0.62, "mean of all atoms": 0.04}, "gap_eV": {"r²SCAN+rVV10": 1.97, "HSE06-D3(BJ)": 2.43}, "dipole_e_Å": 0.31}]}, "structures": {"about": "Positions in Å of the reacting groups and the atoms that hold them, with the vacuum along +z. The slab is periodic in its plane, so two bonded atoms may be printed a cell apart. The minima and saddles are r²SCAN+rVV10's.", "the path's start": "Si3 8.41 15.42 15.00; Si27 7.78 13.56 13.71; Si58 5.74 13.47 12.48; Si59 9.65 13.37 12.34; H303 7.66 12.17 14.46; Si305 8.84 12.40 15.81; Cl306 7.30 12.12 17.21; H307 9.12 10.97 15.41", "the saddle": "Si3 8.38 15.48 14.96; Si27 7.81 13.57 13.74; Si58 5.77 13.47 12.50; Si59 9.66 13.37 12.33; H303 7.57 11.88 14.21; Si305 8.59 12.17 15.49; Cl306 7.20 11.73 16.97; H307 9.25 10.89 15.12", "the path's end": "Si3 8.42 15.46 14.98; Si27 7.72 13.54 13.81; Si58 5.75 13.51 12.49; Si59 9.59 13.35 12.39; H303 6.19 11.02 15.09; Si305 7.15 12.05 15.54; Cl306 6.07 13.18 16.91; H307 8.28 11.43 16.28"}, "run_times": ["relaxations with the learned potential PET-MAD and D3(BJ) (304 atoms): 45 s on 8 vCPUs (AMD EPYC).", "search for the step's paths with the learned potential PET-MAD and D3(BJ) (307 atoms): 9,465 s on 16 vCPUs (AMD EPYC).", "r²SCAN+rVV10 relaxation in our DFT code, with the learned potential PET-MAD choosing the steps, 4 runs (304 to 307 atoms): 125 to 559 s each on 16 vCPUs (AMD EPYC, Intel Xeon).", "a run of our DFT code that needed more memory, 9 runs (304 to 307 atoms): 121 to 311 s each on 16 vCPUs (AMD EPYC, Intel Xeon).", "r²SCAN+rVV10 single point in our DFT code, with a search for lower electronic states, 7 runs (304 to 307 atoms): 234 to 498 s each on 32 vCPUs (AMD EPYC, Intel Xeon).", "r²SCAN+rVV10 relaxation of a molecule in our DFT code, with the learned potential PET-MAD choosing the steps (3 atoms): 22 s on 8 vCPUs (Intel Xeon).", "r²SCAN+rVV10 single point of a molecule in our DFT code, with a search for lower electronic states (3 atoms): 26 s on 8 vCPUs (AMD EPYC).", "r²SCAN+rVV10 search for saddles and their ends in our DFT code, with the learned potential PET-MAD choosing the steps (307 atoms): 5,706 s on 16 vCPUs (Intel Xeon).", "rev-vdW-DF2 single point of a molecule in our DFT code, with a search for lower electronic states (3 atoms): 26 s on 8 vCPUs (AMD EPYC).", "RPBE single point of a molecule in our DFT code, with a search for lower electronic states (3 atoms): 14 s on 8 vCPUs (AMD EPYC).", "HSE06-D3(BJ) single point of a molecule in our DFT code, with a search for lower electronic states (3 atoms): 21 s on 8 vCPUs (AMD EPYC).", "ωB97M-V single point of a molecule in our DFT code, with a search for lower electronic states (3 atoms): 48 s on 8 vCPUs (AMD EPYC).", "rev-vdW-DF2 single point in our DFT code, with a search for lower electronic states (304 atoms): 166 s on 32 vCPUs (AMD EPYC).", "RPBE single point in our DFT code, with a search for lower electronic states (304 atoms): 192 s on 16 vCPUs (AMD EPYC).", "HSE06-D3(BJ) single point in our DFT code, with a search for lower electronic states (304 atoms): 53 s on one H200.", "ωB97M-V single point in our DFT code, with a search for lower electronic states (304 atoms): 227 s on one H200.", "rev-vdW-DF2 single points on 3 structures in our DFT code, with a search for lower electronic states (307 atoms): 1,140 s on 32 vCPUs (Intel Xeon).", "RPBE single points on 3 structures in our DFT code, with a search for lower electronic states (307 atoms): 1,034 s on 16 vCPUs (AMD EPYC).", "HSE06-D3(BJ) single points on 3 structures in our DFT code, with a search for lower electronic states (307 atoms): 131 s on one H200.", "ωB97M-V single points on 3 structures in our DFT code, with a search for lower electronic states (307 atoms): 683 s on one H200.", "r²SCAN+rVV10 force constants by finite differences in our DFT code, 4 runs (304 to 307 atoms): 1,474 to 3,591 s each on 16 vCPUs (AMD EPYC).", "r²SCAN+rVV10 force constants by finite differences in our DFT code (3 atoms): 46 s on 8 vCPUs (AMD EPYC).", "single points of a molecule or a capped cluster in HSE06-D3(BJ), ωB97M-V, r²SCAN+rVV10, in a triple-zeta basis, in our DFT code, 5 runs (3 to 17 atoms): 5 to 12 s each on 8 vCPUs (AMD EPYC).", "CCSD(T) of a molecule or a capped cluster in a triple-zeta basis, with MP2 in a quadruple-zeta one, in our DFT code, 2 runs (3 to 14 atoms): 7 to 51 s each on 8 vCPUs (AMD EPYC).", "CCSD(T) of a molecule or a capped cluster in a triple-zeta basis, with MP2 in a quadruple-zeta one, in our DFT code, 3 runs (17 atoms): 60 to 105 s each on 16 vCPUs (AMD EPYC)."]}